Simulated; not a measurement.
{"formula": "Y2Pt4InAl3", "space_group": "P-4m2", "property": "electric field gradients and quadrupole couplings", "method": {"name": "r²SCAN", "program": "our DFT code", "known_error": "In our tests on 74 crystals, 83 quadrupole couplings of various elements lay typically 10% from the measured ones, and within 25% four times in five, though small ones can be far off."}, "notes": ["The gradients are for atoms at rest. Vzz is the tensor's principal value of largest size. A coupling is the size of eQVzz/h, for the isotope's tabulated quadrupole moment Q (Stone, IAEA, INDC(NDS)-0833, 2021). A site's number counts its element's sites in the structure's order. The gradients are calculated with harder PAW data than usual, which can change the gradients at elements other than Pt by about a tenth.", "Spin–orbit coupling is left out, which can move the gradients at and beside Pt and In. In our tests it moved some heavy elements' by next to nothing, and Bi's in Bi₂Se₃ by over half.", "At Y, In, Al1 and Al2, a coarser mesh of k-points may change the gradient by up to a quarter, or by 0.04 × 10²¹ V/m² where it is small."], "caution": "Some of these results are doubtful; see the notes after them.", "structure": {"cell": {"a": 4.152, "c": 10.978}, "sites": [["Y", "2g", 0, 0.5, 0.2483], ["Pt", "1a", 0, 0, 0], ["Pt", "1b", 0.5, 0.5, 0], ["Pt", "2g", 0, 0.5, 0.6533], ["In", "1c", 0.5, 0.5, 0.5], ["Al", "1d", 0, 0, 0.5], ["Al", "2g", 0, 0.5, 0.8736]], "relaxed_in": "r²SCAN", "starting_structure": "a calculated one from the Alexandria database"}, "values": {"sites": {"Y": {"Vzz_1e21_V_per_m2": 6.05, "asymmetry": 0.08}, "In": {"Vzz_1e21_V_per_m2": -4.42, "asymmetry": 0.0, "isotope": "115In", "quadrupole_coupling_size_MHz": 82.6, "highest_NQR_line_MHz": 13.8}, "Al1": {"Vzz_1e21_V_per_m2": -0.91, "asymmetry": 0.0, "isotope": "27Al", "quadrupole_coupling_size_MHz": 3.23, "highest_NQR_line_MHz": 0.969}, "Al2": {"Vzz_1e21_V_per_m2": -1.84, "asymmetry": 0.01, "isotope": "27Al", "quadrupole_coupling_size_MHz": 6.52, "highest_NQR_line_MHz": 1.96}}}, "ground_state": {"method": "r²SCAN", "program": "our DFT code", "energy_above_hull_meV_per_atom": 68, "magnetic_order": "none"}, "notes_on_the_results": {"notes": ["At Pt1, a coarser mesh of k-points changes the gradient by 7%.", "At Pt2, a coarser mesh of k-points changes the gradient by 8%.", "At Pt3, a coarser mesh of k-points changes the gradient by 9%.", "By Löwdin's projections, Pt1's d orbitals hold 9.02 electrons, and dxy + dx²−y² − (dxz + dyz)/2 − dz² is −0.09, with z along the axis of Vzz; Pt2's d orbitals hold 9.02 electrons, and dxy + dx²−y² − (dxz + dyz)/2 − dz² is −0.08, with z along the axis of Vzz; Pt3's d orbitals hold 9.07 electrons, and dxy + dx²−y² − (dxz + dyz)/2 − dz² is +0.03, with z along the axis of Vzz. These counts move charge from anions to cations, so they compare only between sites with like neighbours, and to about 0.03 electron. A positive imbalance makes Vzz more positive, but uneven p orbitals, which aren't counted, often outweigh it.", "The gradient at Pt1, Pt2 and Pt3 is what is left of large parts that cancel. In our repeats of gradients over 0.3 × 10²¹ V/m² that passed our other checks, our DFT code's and VASP's sizes differed by over a quarter at 3 of 36 sites of Pd and 12 of 55 of Pt."]}, "run_times": {"this_property": ["Our DFT code, r²SCAN single point with electric field gradients (10 atoms, 2,000 k-points, 800 eV cutoff): 67 s on 16 vCPUs (AMD EPYC).", "Our DFT code, r²SCAN single point with electric field gradients (10 atoms, 968 k-points, 800 eV cutoff): 1.7 min on 4 vCPUs (AMD EPYC).", "Our DFT code, r²SCAN single point (10 atoms, 432 k-points): 25 s on 4 vCPUs (AMD EPYC).", "Together these used 26 vCPU-minutes."]}}